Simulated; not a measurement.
{"formula": "Y3SnC", "space_group": "Pm-3m", "property": "surface energy and work function", "of": {"face": "(1 1 0)", "termination": "half a plane of Y, with YSnC at 1.73 Å beneath it as cut"}, "method": {"name": "r²SCAN on a slab", "program": "dft", "known_error": "In our r²SCAN tests, work functions were 0.2 eV too low on average and up to 0.7 (37 faces of 16 crystals), and five elements' mean surface energies within 21% of measurement; compounds' are untested."}, "notes": ["The surface stress is rough: in our test on one face of a metal, it went from 0.8 to 1.9 N/m with the mesh and the thickness.", "The cut leaves half of one plane on each side, and a face that ends in a whole plane can have very different values.", "The cut breaks 23.7 Y–Y (3.46 Å), 17.8 Y–Sn (3.46 Å) and 5.9 Y–C (2.44 Å) bonds per nm², for the two new faces together.", "The slab is bare and stoichiometric. A learned potential (PET-OMat) chose its cut and starting positions, from which r²SCAN relaxed it. A reconstruction may have been missed, and no other thickness was tried.", "The values leave out spin–orbit coupling."], "values": {"surface_energy_J_per_m2": 1.32, "work_function_eV": 2.61, "tensile_surface_stress_averaged_over_directions_N_per_m": 1.5, "outer_atoms_move_out_from_slab_middle_A": {"Y": -0.31}}, "structure": {"cell": {"a": 4.887}, "sites": [["Y", "3c", 0, 0.5, 0.5], ["Sn", "1a", 0, 0, 0], ["C", "1b", 0.5, 0.5, 0.5]], "relaxed_in": "r²SCAN", "starting_structure": "a calculated one from the Materials Project", "slab": {"atoms": 25, "thickness_A": 17.3, "surface_cell": {"a": 4.89, "b": 6.91, "gamma": 90.0}}}, "ground_state": {"method": "r²SCAN", "program": "dft", "energy_above_hull_meV_per_atom": 0, "magnetic_order": "none"}, "run_times": {"this_property": ["The learned potential PET-OMat, first guess at the structure, which DFT may not use (5 atoms): 6 s on 4 vCPUs (AMD EPYC).", "The learned potential PET-OMat, screening and relaxations of candidate slabs, 3 runs (at most 112 atoms): from 33 s (1 face) to 2.1 min (7 faces) on 16 vCPUs (AMD EPYC), summing to 3.4 min.", "r²SCAN relaxation in a fixed cell, 4 runs (cell with vacuum): from 14 s (15 atoms, 64 k-points, 4 steps) to 2.1 min (60 atoms, 24 k-points, 6 steps) on 16 vCPUs (AMD EPYC), summing to 4.5 min.", "r²SCAN single point, 4 runs: from 24 s (15 atoms, 144 k-points, cell with vacuum) to 32 s (5 atoms, 1,472 k-points) on 4 vCPUs (AMD EPYC), summing to 1.8 min.", "r²SCAN single point, 4 runs: from 33 s (10 atoms, 920 k-points) to 92 s (60 atoms, 40 k-points, cell with vacuum) on 16 vCPUs (AMD EPYC), summing to 4.0 min.", "Together these used 3.3 vCPU-hours.", "These runs were for 4 cuts of its faces together."]}}